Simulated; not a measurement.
{"material": "amorphous SiO₂/largely crystalline HfO₂ with an oxide layer of 75% Ga and 25% Y", "family": "dipole layers between amorphous silica and largely crystalline hafnia", "design": {"dopant": "Ga", "codopant": "Y", "share": 25}, "added_cations_1e14_per_cm2": {"Ga": 5.44, "Y": 1.81}, "method": "Learned potentials made this structure. NEP89 quenched the two films, and PET-MAD relaxed them, and then, with every mass set to 25 u, melted the middle of the stack at 5000 K, held it at 3200 K for 4.5 ps, cooled it to 1400 K in 9 ps and then to 100 K, and relaxed it. r²SCAN at 500 eV (PAW, Γ point, dipole correction) then relaxed it for up to 12 steps, towards 0.12 eV/Å. Atoms tagged 0 stayed where the potentials put them, and those tagged 2 moved as one body. The undoped stacks' and crystalline oxides' values were calculated beforehand in the DFT code, with the same PAW files. A threshold shift is the vacuum step of a blank, which is the same stack with a layer of HfO₂, less this stack's.", "check_against_measurements": "This method missed its check: for six elements, differences between mean shifts were 0.32 V off, where 0.25 was allowed and predicting no change gives 0.44. That supports a large change's direction, and not its size. The other quantities are unchecked. No measured shift was compared for Ga. Measured with Y alone, in other stacks: −0.14 V for 0.1 nm of its oxide, and −0.22 V for 0.7 nm (Zheng et al., IEEE Transactions on Electron Devices, 2022).", "limits": "There is no silicon channel, gate metal or fixed charge, and the layer was put at the interface by hand. The potentials have no explicit long-range electrostatics. PET-MAD's energies favour large dipoles more than r²SCAN's do, so it probably exaggerates differences between layers. The slab's free faces can set its gap. The melt's height is fixed by an assumed volume for each oxide, which the added thickness mostly repeats.", "note": "This is one small glass. Its step scatters from glass to glass by 0.6 to 1.2 V, depending on the layer, so only the mean of many is a prediction. A state's shares are as the DFT code divides it among the atoms, and another division would give other shares.", "zero_of_the_shifts": "The blank only adds HfO₂ to HfO₂, which should shift nothing, yet its vacuum step lies 0.26 ± 0.05 V from that of the stack with no layer, for an unknown cause. So the zero of these shifts is unsure by about that much, and those from the blank were mostly more negative than the measured ones. This layer's mean shift is negative from the blank and positive from the stack with no layer, so the calculation doesn't show which way it moves a threshold.", "threshold_shift_of_all_cells_V": {"mean": -0.03, "standard_error": 0.063, "cells": 128, "mean_from_the_stack_with_no_layer": 0.234}, "r2SCAN": {"vacuum_step_hafnia_less_silica_eV": -1.209, "slab_gap_eV": 3.78, "highest_filled_state_shares": {"O": 0.95, "Si": 0.0, "Hf": 0.03, "Ga": 0.01, "Y": 0.0}, "lowest_empty_state_shares": {"O": 0.56, "Si": 0.05, "Hf": 0.01, "Ga": 0.34, "Y": 0.04}, "threshold_shift_V": -0.129, "largest_force_left_eV_per_angstrom": 0.177, "dopants": {"Ga": {"effective_coordination_number": 4.02, "oxygen_bond_angstrom": 1.862, "share_of_its_oxygens_on_Si": 0.35, "share_of_its_oxygens_on_Hf": 0.55}, "Y": {"effective_coordination_number": 5.74, "oxygen_bond_angstrom": 2.283, "share_of_its_oxygens_on_Si": 0.4, "share_of_its_oxygens_on_Hf": 0.7}}, "Si_O_Si_bridges": 42, "oxygens_on_one_Si": 12, "O_O_bonds": 0}, "structure_from_the_learned_potentials": {"cell_angstrom": [10.5, 10.5, 29.0], "elements": "O Si O O O O Si O O O Si O O O Si O O Si O Si O Si O O O Si O Si Si O Si Si O O O O Si O O O O O Si O O O O O Si Si Si Si O O O O O O O O Si O O Si Si Si O O Si O Si O Hf O O O Hf Hf Hf O O O Hf Hf O O O Hf Hf O O Hf O O O O Hf O O Hf Hf Hf O O O O O O Hf O Hf O O O O O Hf O Hf Hf O Hf O Hf O O O O O O Hf O Hf O O O O O Hf Hf O O O O O O O O O O O O O Ga Ga Y O Ga Y Ga O Ga Ga O", "tags": "10101111011001011011101010001011110111000010000100101010010000010110110022222221112212211212111112211222112221112121212121212121221122121211121111111111111111111111", "positions_angstrom": [[8.874, 3.133, 13.356], [9.276, 6.598, 9.022], [1.223, 9.528, 10.375], [2.996, 5.014, 5.304], [8.222, 2.106, 11.119], [9.348, 8.061, 12.157], [2.437, 2.988, 12.822], [10.151, 8.727, 14.569], [1.563, 6.036, 7.036], [9.017, 6.069, 10.516], [0.088, 0.056, 10.9], [9.256, 2.443, 7.589], [2.486, 1.594, 9.029], [6.733, 1.628, 13.214], [8.118, 1.306, 7.478], [9.183, 10.331, 10.111], [5.394, 9.326, 16.504], [5.619, 5.34, 8.576], [3.306, 7.878, 11.02], [2.845, 9.388, 10.569], [7.165, 6.529, 12.11], [3.418, 9.474, 7.559], [3.091, 10.328, 11.878], [8.483, 7.932, 8.503], [5.206, 10.085, 13.265], [4.455, 5.193, 6.007], [5.246, 6.572, 5.645], [1.819, 4.564, 6.372], [6.663, 0.067, 12.803], [4.248, 5.209, 7.665], [6.755, 8.377, 16.266], [1.489, 2.592, 9.91], [6.311, 1.072, 18.612], [3.767, 2.019, 13.006], [0.328, 7.123, 8.968], [4.888, 5.884, 12.823], [9.388, 9.258, 13.252], [2.242, 3.348, 11.187], [0.644, 3.569, 8.876], [4.739, 2.2, 7.722], [10.146, 8.079, 6.594], [4.772, 8.794, 6.983], [8.787, 6.556, 12.039], [6.522, 4.073, 8.056], [7.016, 1.912, 6.444], [3.622, 9.763, 9.161], [6.17, 6.789, 8.103], [6.777, 10.428, 11.178], [5.922, 2.996, 6.965], [5.887, 7.631, 6.73], [7.865, 0.761, 10.305], [8.675, 8.676, 7.078], [10.249, 10.423, 12.503], [8.685, 10.321, 7.126], [0.472, 1.58, 10.619], [0.257, 4.085, 6.269], [2.465, 3.141, 6.893], [9.525, 5.731, 13.224], [2.119, 8.528, 7.412], [7.323, 1.287, 8.893], [10.026, 3.853, 7.722], [3.101, 0.407, 6.826], [5.366, 3.873, 5.705], [6.05, 5.425, 11.714], [0.922, 7.451, 7.474], [7.597, 2.762, 12.457], [6.625, 3.965, 12.002], [9.201, 5.213, 8.123], [3.785, 0.41, 13.233], [5.478, 5.425, 10.194], [3.167, 1.871, 7.574], [7.318, 8.254, 6.24], [9.552, 2.432, 22.166], [8.197, 9.436, 23.626], [2.946, 5.932, 23.636], [8.196, 5.932, 23.628], [9.564, 5.931, 22.159], [6.895, 4.18, 23.265], [9.564, 9.433, 22.157], [10.062, 0.854, 15.608], [1.428, 2.394, 19.154], [9.598, 0.637, 18.05], [1.65, 7.682, 23.266], [6.902, 7.683, 23.257], [9.651, 4.144, 18.091], [8.138, 0.696, 21.676], [5.747, 2.434, 23.694], [10.445, 2.349, 17.237], [8.144, 7.675, 19.496], [2.888, 4.174, 21.685], [3.688, 4.363, 18.032], [1.642, 0.684, 23.273], [3.901, 7.777, 18.082], [6.663, 7.334, 17.578], [6.979, 4.55, 14.737], [4.06, 5.934, 20.035], [5.27, 9.762, 18.482], [0.494, 2.432, 23.696], [5.417, 4.18, 21.881], [3.123, 4.169, 15.93], [2.565, 4.091, 19.602], [4.312, 5.932, 22.164], [0.168, 4.18, 21.883], [5.756, 5.937, 23.686], [4.044, 9.497, 20.096], [8.819, 2.432, 20.015], [2.901, 7.684, 21.682], [5.416, 0.686, 21.881], [4.3, 2.434, 22.173], [1.549, 5.289, 16.354], [2.442, 0.603, 19.622], [1.549, 5.945, 19.182], [5.758, 9.431, 23.687], [8.091, 9.243, 16.411], [5.427, 7.684, 21.87], [6.88, 9.294, 19.521], [6.895, 0.685, 23.265], [3.711, 0.583, 18.062], [4.312, 9.434, 22.165], [10.149, 9.473, 16.596], [2.938, 2.435, 23.654], [2.615, 7.676, 19.617], [8.139, 4.173, 21.677], [8.123, 4.309, 19.517], [0.505, 5.936, 23.69], [1.548, 9.355, 19.542], [2.946, 9.435, 23.638], [4.008, 2.506, 19.948], [0.168, 0.687, 21.882], [2.887, 0.696, 21.687], [5.282, 5.844, 18.322], [6.838, 6.026, 19.664], [1.644, 4.179, 23.272], [8.189, 2.434, 23.645], [2.678, 4.236, 13.871], [0.179, 7.683, 21.873], [2.708, 7.492, 14.097], [8.152, 7.684, 21.672], [8.197, 0.526, 19.517], [0.03, 6.068, 17.639], [9.263, 9.42, 20.142], [0.504, 9.43, 23.689], [9.341, 5.926, 19.991], [1.027, 7.753, 16.532], [4.346, 2.452, 16.428], [9.837, 3.365, 15.598], [7.882, 9.787, 13.512], [1.178, 2.143, 13.315], [4.612, 5.655, 16.092], [3.192, 0.059, 14.714], [6.492, 7.6, 14.877], [9.472, 6.0, 15.9], [9.572, 7.802, 18.083], [8.76, 4.659, 14.778], [2.927, 1.097, 16.314], [3.063, 8.59, 16.044], [6.327, 3.964, 18.404], [10.168, 2.076, 14.252], [0.665, 6.609, 14.624], [3.614, 7.179, 12.61], [1.678, 10.203, 16.797], [5.878, 5.917, 14.791], [5.112, 2.507, 18.196], [1.778, 2.556, 16.411]]}, "structure_after_r2SCAN": {"cell_angstrom": [10.5, 10.5, 29.0], "elements": "O Si O O O O Si O O O Si O O O Si O O Si O Si O Si O O O Si O Si Si O Si Si O O O O Si O O O O O Si O O O O O Si Si Si Si O O O O O O O O Si O O Si Si Si O O Si O Si O Hf O O O Hf Hf Hf O O O Hf Hf O O O Hf Hf O O Hf O O O O Hf O O Hf Hf Hf O O O O O O Hf O Hf O O O O O Hf O Hf Hf O Hf O Hf O O O O O O Hf O Hf O O O O O Hf Hf O O O O O O O O O O O O O Ga Ga Y O Ga Y Ga O Ga Ga O", "tags": "10101111011001011011101010001011110111000010000100101010010000010110110022222221112212211212111112211222112221112121212121212121221122121211121111111111111111111111", "positions_angstrom": [[8.77, 3.202, 13.245], [9.276, 6.598, 9.022], [1.154, 9.532, 10.309], [2.996, 5.014, 5.304], [8.167, 2.069, 11.111], [9.216, 8.131, 12.108], [2.36, 3.09, 12.705], [9.948, 8.813, 14.518], [1.563, 6.036, 7.036], [8.974, 6.084, 10.497], [0.028, 0.063, 10.85], [9.256, 2.443, 7.589], [2.486, 1.594, 9.029], [6.575, 1.718, 13.14], [8.118, 1.306, 7.478], [9.108, 10.3, 10.104], [5.146, 9.422, 16.182], [5.619, 5.34, 8.576], [3.202, 7.884, 10.977], [2.774, 9.398, 10.526], [7.059, 6.591, 12.02], [3.418, 9.474, 7.559], [2.983, 10.375, 11.81], [8.483, 7.932, 8.503], [5.056, 10.179, 13.249], [4.455, 5.193, 6.007], [5.246, 6.572, 5.645], [1.819, 4.564, 6.372], [6.506, 0.154, 12.753], [4.248, 5.209, 7.665], [6.551, 8.542, 16.04], [1.471, 2.582, 9.876], [6.12, 1.11, 18.279], [3.666, 2.098, 12.934], [0.328, 7.123, 8.968], [4.808, 5.924, 12.768], [9.245, 9.349, 13.18], [2.224, 3.402, 11.08], [0.644, 3.569, 8.876], [4.739, 2.2, 7.722], [10.146, 8.079, 6.594], [4.772, 8.794, 6.983], [8.676, 6.619, 11.982], [6.522, 4.073, 8.056], [7.016, 1.912, 6.444], [3.622, 9.763, 9.161], [6.17, 6.789, 8.103], [6.638, 10.455, 11.135], [5.922, 2.996, 6.965], [5.887, 7.631, 6.73], [7.796, 0.734, 10.305], [8.675, 8.676, 7.078], [10.189, 10.464, 12.456], [8.685, 10.321, 7.126], [0.428, 1.576, 10.549], [0.257, 4.085, 6.269], [2.465, 3.141, 6.893], [9.418, 5.783, 13.137], [2.119, 8.528, 7.412], [7.323, 1.287, 8.893], [10.026, 3.853, 7.722], [3.101, 0.407, 6.826], [5.366, 3.873, 5.705], [5.963, 5.465, 11.66], [0.922, 7.451, 7.474], [7.491, 2.804, 12.38], [6.556, 4.004, 11.863], [9.201, 5.213, 8.123], [3.634, 0.496, 13.16], [5.36, 5.464, 10.162], [3.167, 1.871, 7.574], [7.318, 8.254, 6.24], [9.202, 2.513, 21.846], [7.847, 9.517, 23.307], [2.596, 6.013, 23.317], [7.846, 6.013, 23.308], [9.215, 6.012, 21.84], [6.545, 4.26, 22.946], [9.214, 9.514, 21.838], [9.972, 0.916, 15.434], [1.174, 2.449, 18.838], [9.361, 0.742, 17.849], [1.3, 7.763, 22.947], [6.552, 7.764, 22.938], [9.425, 4.204, 17.876], [7.788, 0.777, 21.356], [5.397, 2.515, 23.375], [10.302, 2.405, 17.075], [7.811, 7.782, 19.199], [2.538, 4.256, 21.366], [3.409, 4.555, 17.759], [1.292, 0.765, 22.954], [3.675, 7.859, 17.804], [6.384, 7.597, 17.423], [6.849, 4.612, 14.589], [3.782, 6.038, 19.748], [5.047, 9.753, 18.216], [0.144, 2.513, 23.376], [5.067, 4.261, 21.562], [2.915, 4.346, 15.728], [2.311, 4.114, 19.307], [3.962, 6.014, 21.844], [-0.181, 4.261, 21.564], [5.407, 6.018, 23.366], [3.682, 9.571, 19.74], [8.518, 2.516, 19.728], [2.551, 7.765, 21.362], [5.066, 0.767, 21.562], [3.95, 2.515, 21.853], [1.328, 5.462, 16.148], [2.081, 0.498, 19.116], [1.271, 5.972, 18.966], [5.408, 9.512, 23.368], [7.837, 9.463, 16.283], [5.077, 7.765, 21.55], [6.546, 9.404, 19.408], [6.545, 0.766, 22.945], [3.638, 0.701, 17.774], [3.962, 9.515, 21.846], [9.901, 9.586, 16.519], [2.588, 2.516, 23.335], [2.33, 7.692, 19.318], [7.789, 4.254, 21.358], [7.832, 4.377, 19.215], [0.155, 6.017, 23.371], [1.174, 9.283, 19.283], [2.596, 9.516, 23.318], [3.8, 2.667, 19.614], [-0.182, 0.768, 21.563], [2.537, 0.777, 21.367], [5.006, 5.946, 18.063], [6.551, 6.1, 19.377], [1.294, 4.26, 22.953], [7.839, 2.515, 23.326], [2.581, 4.403, 13.653], [-0.171, 7.764, 21.553], [2.547, 7.572, 14.0], [7.802, 7.766, 21.353], [7.894, 0.621, 19.244], [-0.256, 6.138, 17.51], [8.951, 9.491, 19.817], [0.154, 9.511, 23.369], [9.04, 6.033, 19.649], [0.866, 7.967, 16.447], [4.174, 2.64, 16.182], [9.73, 3.459, 15.446], [7.755, 9.902, 13.437], [1.091, 2.262, 13.181], [4.46, 5.81, 15.879], [2.923, 0.167, 14.603], [6.46, 7.665, 14.702], [9.245, 6.106, 15.754], [9.275, 7.885, 17.812], [8.629, 4.712, 14.65], [2.785, 1.301, 16.133], [2.855, 8.738, 15.878], [6.069, 4.034, 18.12], [10.087, 2.17, 14.117], [0.459, 6.746, 14.527], [3.47, 7.15, 12.557], [1.455, 10.557, 16.992], [5.781, 6.0, 14.636], [4.917, 2.532, 17.942], [1.616, 2.729, 16.149]]}, "run_times": ["melt and quench of 2 cells with the learned potential PET-MAD, 64 runs (164 atoms): 2,656 to 9,174 s each on 4 vCPUs (AMD EPYC, Intel Xeon).", "r²SCAN relaxation, 128 runs (164 atoms): 116 to 869 s each on 16 vCPUs (AMD EPYC, Intel Xeon).", "HSE06 single point, 4 runs (164 atoms): 796 to 1,583 s each on 16 vCPUs (Intel Xeon)."]}